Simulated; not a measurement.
{"material": "amorphous SiO₂/largely crystalline HfO₂ with an oxide layer of 75% Ac and 25% Lu", "family": "dipole layers between amorphous silica and largely crystalline hafnia", "design": {"dopant": "Ac", "codopant": "Lu", "share": 25}, "added_cations_1e14_per_cm2": {"Ac": 5.44, "Lu": 1.81}, "method": "Learned potentials made this structure. NEP89 quenched the two films, and PET-MAD relaxed them, and then, with every mass set to 25 u, melted the middle of the stack at 5000 K, held it at 3200 K for 4.5 ps, cooled it to 1400 K in 9 ps and then to 100 K, and relaxed it. r²SCAN at 500 eV (PAW, Γ point, dipole correction) then relaxed it for up to 12 steps, towards 0.12 eV/Å. Atoms tagged 0 stayed where the potentials put them, and those tagged 2 moved as one body. The undoped stacks' and crystalline oxides' values were calculated beforehand in the DFT code, with the same PAW files. A threshold shift is the vacuum step of a blank, which is the same stack with a layer of HfO₂, less this stack's.", "check_against_measurements": "This method missed its check: for six elements, differences between mean shifts were 0.32 V off, where 0.25 was allowed and predicting no change gives 0.44. That supports a large change's direction, and not its size. The other quantities are unchecked. No measured shift was compared for Ac. No measured shift was compared for Lu.", "limits": "There is no silicon channel, gate metal or fixed charge, and the layer was put at the interface by hand. The potentials have no explicit long-range electrostatics. PET-MAD's energies favour large dipoles more than r²SCAN's do, so it probably exaggerates differences between layers. The slab's free faces can set its gap. The melt's height is fixed by an assumed volume for each oxide, which the added thickness mostly repeats.", "note": "This is one small glass. Its step scatters from glass to glass by 0.6 to 1.2 V, depending on the layer, so only the mean of many is a prediction. A state's shares are as the DFT code divides it among the atoms, and another division would give other shares.", "zero_of_the_shifts": "The blank only adds HfO₂ to HfO₂, which should shift nothing, yet its vacuum step lies 0.26 ± 0.05 V from that of the stack with no layer, for an unknown cause. So the zero of these shifts is unsure by about that much, and those from the blank were mostly more negative than the measured ones.", "threshold_shift_of_all_cells_V": {"mean": -0.499, "standard_error": 0.071, "cells": 128, "mean_from_the_stack_with_no_layer": -0.234}, "r2SCAN": {"vacuum_step_hafnia_less_silica_eV": -0.788, "slab_gap_eV": 4.203, "highest_filled_state_shares": {"O": 0.95, "Si": 0.01, "Hf": 0.02, "Ac": 0.02, "Lu": 0.0}, "lowest_empty_state_shares": {"O": 0.58, "Si": 0.06, "Hf": 0.08, "Ac": 0.25, "Lu": 0.02}, "threshold_shift_V": -0.829, "largest_force_left_eV_per_angstrom": 0.112, "dopants": {"Ac": {"effective_coordination_number": 5.44, "oxygen_bond_angstrom": 2.559, "share_of_its_oxygens_on_Si": 0.39, "share_of_its_oxygens_on_Hf": 0.75}, "Lu": {"effective_coordination_number": 5.43, "oxygen_bond_angstrom": 2.247, "share_of_its_oxygens_on_Si": 0.42, "share_of_its_oxygens_on_Hf": 0.75}}, "Si_O_Si_bridges": 39, "oxygens_on_one_Si": 18, "O_O_bonds": 0}, "structure_from_the_learned_potentials": {"cell_angstrom": [10.5, 10.5, 30.0], "elements": "O O O O Si O Si O O O O O Si O O Si Si Si O Si Si O O O Si O Si O O Si O O O Si O O O O O Si Si O O Si O O O O O Si Si O O O O O O Si Si O Si O O O Si Si O O Si O O Si O O Hf Hf O O O O O O O O O Hf Hf O Hf O Hf Hf Hf Hf O O Hf O Hf O O O O O O O O Hf Hf O Hf Hf Hf O O O Hf O O O O O O Hf O Hf O O O O O O Hf Hf O O O Hf O O O O Hf Hf O O O Ac O O Ac O O O O Lu Ac O O Ac Lu O Ac Ac", "tags": "10110000110111101011100100001110110111110001000101110100000011100101001011211212112221121211122221221211121222221122222121121111121221211112221211111111111111111111", "positions_angstrom": [[4.799, 5.811, 10.545], [8.443, 6.073, 7.954], [7.108, 3.977, 14.549], [5.868, 10.396, 12.423], [9.724, 2.888, 8.436], [2.887, 0.908, 8.14], [4.263, 3.494, 7.108], [10.034, 6.24, 5.944], [0.846, 9.03, 10.262], [1.009, 0.901, 13.634], [4.219, 4.968, 6.441], [9.924, 6.295, 10.423], [3.489, 1.794, 9.437], [6.321, 5.112, 12.426], [2.15, 5.519, 10.124], [7.697, 0.242, 5.965], [1.142, 9.836, 13.924], [8.454, 5.959, 6.321], [7.121, 1.744, 11.388], [2.648, 3.496, 15.01], [9.51, 6.994, 17.43], [3.634, 6.554, 8.303], [2.22, 6.694, 6.138], [9.917, 1.686, 11.874], [1.938, 1.7, 7.054], [7.77, 4.581, 5.731], [6.352, 8.117, 6.225], [4.83, 7.526, 6.081], [7.475, 5.343, 10.092], [6.095, 0.52, 10.956], [4.07, 4.282, 15.233], [3.028, 2.708, 6.352], [8.918, 8.8, 9.133], [8.923, 5.542, 9.38], [8.655, 2.882, 7.248], [8.92, 2.22, 9.665], [2.29, 4.94, 17.81], [1.363, 4.527, 14.88], [2.357, 1.971, 10.597], [8.617, 2.374, 11.267], [7.491, 9.409, 8.608], [9.236, 10.458, 5.522], [0.541, 7.594, 8.039], [1.801, 8.364, 11.386], [6.641, 9.567, 5.493], [3.904, 3.24, 8.7], [10.012, 4.357, 9.07], [6.757, 9.971, 9.924], [6.643, 8.289, 7.808], [3.458, 6.448, 9.856], [7.746, 4.71, 13.261], [2.102, 9.338, 12.601], [7.672, 0.173, 7.599], [6.62, 7.525, 11.526], [0.144, 10.117, 7.806], [0.609, 8.67, 5.638], [5.844, 3.1, 6.937], [0.024, 8.908, 8.887], [0.727, 7.261, 6.439], [7.322, 1.73, 5.413], [0.79, 5.622, 11.031], [2.18, 2.64, 16.312], [3.181, 7.838, 10.675], [1.306, 0.767, 5.882], [0.179, 10.134, 6.176], [6.379, 6.045, 11.061], [0.671, 2.4, 7.854], [8.484, 3.757, 12.143], [3.73, 6.478, 6.705], [7.495, 7.1, 5.679], [4.791, 1.142, 10.173], [7.357, 3.101, 6.32], [8.196, 0.572, 18.735], [6.055, 2.489, 16.742], [7.4, 7.11, 24.159], [1.006, 3.49, 20.524], [9.464, 3.044, 16.619], [8.548, 1.861, 24.587], [4.857, 5.403, 20.961], [8.874, 3.612, 22.774], [5.386, 1.876, 20.597], [10.417, 8.72, 20.879], [3.298, 5.357, 24.584], [0.9, 3.608, 22.581], [0.861, 8.86, 24.539], [3.487, 5.583, 19.235], [0.67, 4.168, 16.833], [8.549, 8.859, 24.587], [7.918, 2.06, 17.359], [6.149, 3.613, 22.574], [3.976, 8.805, 18.77], [6.04, 3.777, 20.377], [0.871, 6.98, 20.518], [7.4, 3.611, 24.16], [3.304, 8.864, 24.583], [6.108, 8.862, 24.528], [4.74, 8.863, 23.054], [10.152, 2.0, 20.957], [9.992, 8.861, 23.065], [3.303, 1.861, 24.583], [3.833, 7.93, 16.988], [3.62, 3.611, 22.766], [7.592, 3.382, 19.042], [8.628, 6.035, 13.627], [4.998, 8.851, 20.79], [3.624, 7.111, 22.774], [10.235, 6.655, 18.855], [4.739, 1.863, 23.053], [7.403, 0.11, 24.16], [0.859, 1.862, 24.542], [9.991, 1.862, 23.066], [2.153, 3.609, 24.164], [7.419, 9.376, 17.434], [2.13, 5.213, 20.643], [8.872, 7.114, 22.769], [6.103, 5.362, 24.531], [2.153, 7.111, 24.164], [6.15, 7.109, 22.572], [0.902, 7.114, 22.58], [6.879, 7.942, 16.205], [3.623, 0.114, 22.767], [10.098, 5.31, 20.974], [9.312, 8.567, 17.3], [2.158, 0.11, 24.165], [2.649, 10.228, 18.679], [6.276, 7.178, 20.454], [2.452, 7.045, 14.329], [5.128, 7.052, 14.347], [4.81, 4.051, 18.784], [0.856, 5.365, 24.532], [5.532, 10.16, 18.359], [8.546, 5.364, 24.583], [4.737, 5.36, 23.056], [1.277, 2.281, 12.229], [6.107, 1.864, 24.527], [5.162, 6.843, 18.817], [7.384, 5.463, 20.558], [8.876, 4.966, 19.339], [7.383, 8.547, 19.535], [8.876, 0.111, 22.774], [0.902, 0.11, 22.584], [6.151, 0.11, 22.574], [3.662, 8.505, 15.167], [9.987, 5.364, 23.059], [10.481, 3.843, 18.807], [2.888, 2.881, 13.516], [7.608, 0.41, 16.074], [3.864, 1.827, 18.106], [8.189, 6.001, 17.691], [2.057, 9.662, 15.242], [5.963, 5.649, 16.425], [2.572, 7.506, 19.589], [10.38, 8.791, 13.963], [5.042, 9.954, 14.922], [1.159, 6.94, 12.006], [6.541, 0.006, 20.317], [5.891, 1.599, 14.487], [2.18, 2.186, 19.736], [10.38, 6.176, 16.315], [0.413, 0.183, 19.684], [0.3, 6.699, 14.222], [0.809, 4.328, 11.972], [3.782, 5.565, 13.132], [6.975, 8.46, 13.678]]}, "structure_after_r2SCAN": {"cell_angstrom": [10.5, 10.5, 30.0], "elements": "O O O O Si O Si O O O O O Si O O Si Si Si O Si Si O O O Si O Si O O Si O O O Si O O O O O Si Si O O Si O O O O O Si Si O O O O O O Si Si O Si O O O Si Si O O Si O O Si O O Hf Hf O O O O O O O O O Hf Hf O Hf O Hf Hf Hf Hf O O Hf O Hf O O O O O O O O Hf Hf O Hf Hf Hf O O O Hf O O O O O O Hf O Hf O O O O O O Hf Hf O O O Hf O O O O Hf Hf O O O Ac O O Ac O O O O Lu Ac O O Ac Lu O Ac Ac", "tags": "10110000110111101011100100001110110111110001000101110100000011100101001011211212112221121211122221221211121222221122222121121111121221211112221211111111111111111111", "positions_angstrom": [[4.766, 5.746, 10.547], [8.443, 6.073, 7.954], [7.18, 3.792, 14.434], [5.862, 10.359, 12.39], [9.724, 2.888, 8.436], [2.887, 0.908, 8.14], [4.263, 3.494, 7.108], [10.034, 6.24, 5.944], [0.832, 9.009, 10.269], [0.974, 0.789, 13.651], [4.219, 4.968, 6.441], [9.89, 6.254, 10.446], [3.472, 1.792, 9.437], [6.344, 5.05, 12.387], [2.123, 5.479, 10.096], [7.697, 0.242, 5.965], [1.188, 9.728, 13.953], [8.454, 5.959, 6.321], [7.096, 1.734, 11.33], [2.744, 3.181, 14.938], [9.598, 6.628, 17.426], [3.634, 6.554, 8.303], [2.22, 6.694, 6.138], [9.86, 1.581, 11.89], [1.938, 1.7, 7.054], [7.77, 4.581, 5.731], [6.352, 8.117, 6.225], [4.83, 7.526, 6.081], [7.427, 5.273, 10.03], [6.07, 0.5, 10.94], [4.217, 3.874, 15.137], [3.028, 2.708, 6.352], [8.916, 8.803, 9.128], [8.894, 5.52, 9.387], [8.655, 2.882, 7.248], [8.968, 2.16, 9.644], [2.398, 4.556, 17.769], [1.516, 4.272, 14.828], [2.318, 1.956, 10.57], [8.61, 2.307, 11.232], [7.491, 9.409, 8.608], [9.236, 10.458, 5.522], [0.541, 7.594, 8.039], [1.787, 8.304, 11.383], [6.641, 9.567, 5.493], [3.904, 3.24, 8.7], [10.012, 4.357, 9.07], [6.72, 9.964, 9.891], [6.643, 8.289, 7.808], [3.442, 6.405, 9.853], [7.776, 4.611, 13.184], [2.112, 9.274, 12.589], [7.672, 0.173, 7.599], [6.637, 7.474, 11.44], [0.144, 10.117, 7.806], [0.609, 8.67, 5.638], [5.844, 3.1, 6.937], [0.024, 8.908, 8.887], [0.727, 7.261, 6.439], [7.322, 1.73, 5.413], [0.77, 5.563, 11.025], [2.258, 2.311, 16.218], [3.157, 7.796, 10.652], [1.306, 0.767, 5.882], [0.179, 10.134, 6.176], [6.361, 5.988, 11.033], [0.671, 2.4, 7.854], [8.531, 3.737, 12.014], [3.73, 6.478, 6.705], [7.495, 7.1, 5.679], [4.763, 1.14, 10.172], [7.357, 3.101, 6.32], [8.279, 0.188, 18.736], [6.231, 2.216, 16.719], [7.518, 6.676, 24.124], [1.081, 3.064, 20.47], [9.579, 2.682, 16.553], [8.666, 1.426, 24.552], [4.966, 4.986, 20.933], [8.992, 3.178, 22.739], [5.496, 1.456, 20.583], [10.515, 8.269, 20.871], [3.416, 4.922, 24.55], [1.019, 3.173, 22.546], [0.98, 8.426, 24.505], [3.586, 5.154, 19.219], [0.772, 3.822, 16.771], [8.668, 8.424, 24.552], [8.047, 1.688, 17.322], [6.267, 3.178, 22.54], [4.055, 8.403, 18.757], [6.156, 3.35, 20.335], [0.981, 6.552, 20.487], [7.519, 3.176, 24.126], [3.422, 8.43, 24.548], [6.226, 8.428, 24.493], [4.858, 8.428, 23.019], [10.246, 1.587, 20.927], [10.11, 8.427, 23.03], [3.421, 1.427, 24.548], [3.909, 7.638, 16.942], [3.738, 3.176, 22.731], [7.732, 2.966, 19.04], [8.668, 5.913, 13.585], [5.098, 8.424, 20.777], [3.742, 6.677, 22.739], [10.348, 6.252, 18.824], [4.858, 1.428, 23.019], [7.522, -0.325, 24.125], [0.977, 1.428, 24.507], [10.109, 1.427, 23.031], [2.271, 3.175, 24.129], [7.517, 9.035, 17.417], [2.227, 4.776, 20.61], [8.991, 6.679, 22.734], [6.221, 4.927, 24.496], [2.271, 6.676, 24.13], [6.268, 6.675, 22.538], [1.02, 6.679, 22.545], [6.99, 7.633, 16.153], [3.741, -0.321, 22.732], [10.193, 4.886, 20.938], [9.416, 8.208, 17.326], [2.276, -0.324, 24.131], [2.747, 9.821, 18.661], [6.361, 6.758, 20.408], [2.428, 6.887, 14.298], [5.109, 6.846, 14.31], [4.906, 3.616, 18.784], [0.974, 4.931, 24.497], [5.625, 9.75, 18.345], [8.664, 4.929, 24.549], [4.855, 4.926, 23.021], [1.242, 2.168, 12.23], [6.225, 1.429, 24.492], [5.238, 6.435, 18.764], [7.481, 5.06, 20.518], [8.972, 4.58, 19.298], [7.476, 8.128, 19.52], [8.994, -0.324, 22.74], [1.02, -0.325, 22.55], [6.269, -0.324, 22.539], [3.712, 8.28, 15.147], [10.105, 4.93, 23.025], [10.592, 3.475, 18.743], [2.933, 2.63, 13.407], [7.723, 0.052, 16.078], [3.962, 1.428, 18.051], [8.276, 5.639, 17.669], [2.162, 9.545, 15.224], [6.04, 5.378, 16.343], [2.682, 7.083, 19.574], [10.449, 8.661, 14.01], [5.115, 9.702, 14.883], [1.146, 6.882, 11.986], [6.639, -0.407, 20.292], [5.89, 1.468, 14.441], [2.258, 1.781, 19.671], [10.459, 5.846, 16.275], [0.479, -0.268, 19.634], [0.296, 6.57, 14.225], [0.837, 4.259, 11.964], [3.716, 5.359, 13.105], [6.986, 8.342, 13.687]]}, "run_times": ["melt and quench of 2 cells with the learned potential PET-MAD, 64 runs (164 atoms): 3,224 to 7,169 s each on 4 vCPUs (AMD EPYC, Intel Xeon).", "r²SCAN relaxation, 128 runs (164 atoms): 343 to 2,541 s each on 16 vCPUs (AMD EPYC, Intel Xeon).", "HSE06 single point, 4 runs (164 atoms): 760 to 2,092 s each on 16 vCPUs (AMD EPYC, Intel Xeon)."]}